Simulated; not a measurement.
{"formula": "Ba6TlSb2I3", "space_group": "C2/m", "property": "Bader charges", "method": {"name": "r²SCAN+rVV10, with Bader's analysis of the density", "program": "our DFT code", "known_error": "In our tests on over 100 crystals, our DFT code's and VASP's mean charges of an element differed by 0.01 e in the median, and by about 0.3 e at most, in perchlorates, where our DFT code's match a calculation with all the electrons."}, "notes": ["Sites are numbered by element in the order of the structure's list, and are given only where an element's atoms differ by 0.05 e or more.", "A Bader charge is not an oxidation state: in a salt it's usually smaller, and in an alloy it also counts how the atoms share the space.", "Our own script averages the atoms' charges, and gives any maximum of the density on a bond between two like atoms of a non-metal or metalloid to those atoms.", "The values leave out spin–orbit coupling.", "The remaining notes are on the crystal's structure and ground state.", "r²SCAN+rVV10 can choose the wrong magnetic order, or give one to a crystal that really has none."], "caution": "The crystal's structure or ground state is in some doubt; see the notes after the results.", "values": {"mean_charges_e": {"Ba": 1.32, "Tl": -1.6, "Sb": -1.86, "I": -0.86}, "charges_of_unlike_sites_e": {"Ba1": 1.32, "Ba2": 1.34, "Ba3": 1.29}, "mean_basin_volumes_Å3": {"Ba": 31.9, "Tl": 60.5, "Sb": 59.8, "I": 57.0}}, "structure": {"cell": {"a": 22.061, "b": 4.97, "c": 10.215, "beta": 104.31}, "sites": [["Ba", "4i", 0.1613, 0, 0.0995], ["Ba", "4i", 0.1745, 0, 0.566], ["Ba", "4i", 0.4955, 0, 0.7573], ["Tl", "2a", 0, 0, 0], ["Sb", "4i", 0.3354, 0, 0.6682], ["I", "2c", 0, 0, 0.5], ["I", "4i", 0.331, 0, 0.1676]], "relaxed_in": "r²SCAN+rVV10", "starting_structure": "a calculated one from the Alexandria database"}, "ground_state": {"method": "r²SCAN+rVV10", "program": "our DFT code", "energy_above_hull_meV_per_atom": 41, "magnetic_order": "antiferromagnetic"}, "notes_on_the_results": {"notes": ["The remaining notes are on the crystal's structure and ground state.", "The ground state's band edges weren't searched for again with spin–orbit coupling, so its gap with that may be too wide.", "In r²SCAN+rVV10, a gap as narrow as this crystal's is often half the real one, or less."]}, "run_times": {"this_property": ["Our DFT code, r²SCAN+rVV10 single point with Bader charges (24 atoms, 48 k-points, spin-polarised): 4.7 min on 16 vCPUs (Intel Xeon)."]}}